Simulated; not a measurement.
{"material": "amorphous Al oxynitride with 50% N", "nominal_atomic_percent": {"Al": 45.45, "N": 27.27, "O": 27.27}, "how_its_cells_were_made": "The learned potential PET-MAD-S 1.6 cooled 6 melts of about 99 atoms (starting temperature 3400 to 3700 K) at 74 to 82 K/ps, with its pressure corrected to DFT's, to 45% of their starting temperature, and then to 300 K in a few ps. VASP, in r²SCAN+rVV10 without spin, then relaxed each glass's atoms and volume at 0 K. Springs kept the hot anions from pairing. So fast a quench leaves more disorder than a real glass has, and the composition may really crystallise or unmix.", "cells": 6, "density": {"method": "The volume that VASP's r²SCAN+rVV10 gave after the learned potential's quench.", "known_error": "It was 4% from the measured density (root mean square) in 45 oxide glasses and dense films.", "g_per_cm3": 3.1}, "thermal_conductivity": {"method": "Calculated by the harmonic theory of Allen and Feldman, in r²SCAN+rVV10 without spin, by our plane-wave PAW DFT code. That relaxed each cell's atoms again at its volume, to 0.003 eV/Å, and found its force constants by perturbation theory, at 500 eV and Γ. They were interpolated to 4×4×4 wavevectors, with the long-ranged forces of the Born charges. A mode's diffusivity sums its couplings to the others by the heat flux, and we gave that sum's delta function a Gaussian's standard deviation of 1.6 to 1.7 meV, which is four spacings of the lower half of the modes. The modes have Bose–Einstein statistics, and the structure is frozen at every temperature. Anharmonicity, the long free paths of sound waves, any electrons' heat and a film's interfaces are left out.", "known_error": "It usually reads low, and it failed its check on films. For about 55 bulk oxide glasses at room temperature, it gave a median 0.8 of the measured value, and 0.65 to 1.1 for eight in ten. About a quarter of those were measured as diffusivities, which we multiplied by our own heat capacities. For 19 oxide and nitride films the median was 0.8 too, but that range was 0.5 to 1.6, and it predicted the changes between one laboratory's films no better than assuming none. In–Zn and In–Ga–Zn oxides read 0.45 to 0.75, and no oxide of Hf or Zr could be checked. Other temperatures are nearly unchecked, and the cold values can be much lower still, as Si₃N₄'s was at 100 K.", "numerical_tests": "In tests on three to fourteen oxide cells each, other k-points, a higher cutoff or HSE06 moved the value at 300 K by under 2%. Twice the atoms moved Al₂O₃'s by 2%, and SiO₂'s by −1 ± 8%. VASP's force constants, with our own sum, agreed within 3% in two cells.", "cautions": ["Some of these results are doubtful; see the notes after them."], "at_300_k_w_per_m_k": 1.6, "its_standard_error_over_the_cells": 0.02, "by_cell_at_300_k_w_per_m_k": {"1": 1.58, "2": 1.54, "3": 1.61, "4": 1.68, "5": 1.55, "6": 1.67}, "thermal_diffusivity_at_300_k_mm2_per_s": 0.672, "by_temperature_w_per_m_k": {"100 K": 0.582, "150 K": 0.954, "200 K": 1.24, "250 K": 1.45, "300 K": 1.6, "400 K": 1.8, "500 K": 1.91, "600 K": 1.98}, "notes_on_the_results": {"cautions": ["In every cell, halving or doubling the Gaussian changes the value at 100 K by 11 to 21%."]}}, "minimum_thermal_conductivity": {"method": "Cahill and Pohl's formula, for comparison, with the speeds of sound from Voigt's averages of VASP's r²SCAN+rVV10 elastic constants. For those a learned potential proposed how the ions follow a strain.", "known_error": "For about 75 oxides and nitrides, the value at 300 K was a median 1.0 times the measured one, and 0.7 to 1.6 for eight in ten. Such cells' Young's moduli average about a fifth under the measured ones, so the speeds are probably a tenth low.", "longitudinal_and_transverse_speeds_km_per_s": [9.11, 5.08], "at_300_k_w_per_m_k": 1.5, "at_high_temperature_w_per_m_k": 2.2}, "thermodynamics": {"method": "Our harmonic sums over the same r²SCAN+rVV10 modes of our DFT code, at constant volume.", "known_error": "They weren't checked against measurements. They leave out anharmonicity, expansion, the glass transition and the configurational entropy.", "heat_capacity_j_per_g_k": {"100 K": 0.195, "150 K": 0.368, "200 K": 0.527, "250 K": 0.661, "300 K": 0.768, "400 K": 0.917, "500 K": 1.01, "600 K": 1.06}, "vibrational_entropy_at_300_k_j_per_k_and_mole_of_atoms": 12.1, "zero_point_energy_mev_per_atom": 93.4}, "vibrations": {"method": "Our sums over the same harmonic r²SCAN+rVV10 modes and Allen–Feldman diffusivities of our DFT code, with the cells pooled. A participation ratio is 1 where all atoms share a mode's energy equally.", "known_error": "They weren't checked against measurements. In four cells of various glasses, VASP's wavenumbers agreed within about 5 cm⁻¹ (root mean square). So small a cell describes the lowest band poorly, and overstates a localised mode's participation ratio.", "columns": ["per cent of the modes", "their mean diffusivity in mm²/s", "per cent of the conductivity at 300 K", "their mean participation ratio at Γ", "per cent of the infrared intensity at Γ, by the Born charges of every cell"], "by_wavenumber_per_cm": {"0 to 100": [1.3, 2.39, 7.0, 0.19, 0.3], "100 to 200": [8.6, 0.972, 18.8, 0.46, 1.6], "200 to 300": [14.6, 0.793, 24.2, 0.48, 3.3], "300 to 400": [14.5, 0.774, 21.1, 0.48, 5.4], "400 to 500": [11.6, 0.662, 12.5, 0.46, 8.1], "500 to 600": [12.9, 0.437, 7.7, 0.42, 16.7], "600 to 700": [12.9, 0.28, 4.0, 0.35, 29.9], "700 to 800": [11.4, 0.263, 2.7, 0.29, 22.9], "800 to 900": [8.2, 0.266, 1.5, 0.23, 8.4], "900 to 1000": [3.8, 0.243, 0.5, 0.12, 3.2], "1000 to 1100": [0.3, 0.064, 0.0, 0.02, 0.3]}}, "dielectric_response": {"method": "Perturbation theory in r²SCAN+rVV10 by our DFT code, on a shifted 2×2×2 mesh, with the ions' part from the harmonic modes at Γ. One soft mode can dominate that part in a cell, so these are medians over every cell.", "known_error": "These weren't themselves checked against measurements. In 356 oxide cells both constants were a median 2% above those of a method in VASP, whose static constant erred by about 25% against measured oxides. That one was 1.6 to 1.8 times too high for five of nine films with much La or Zr, and only 0.4 to 0.6 of the four highest measured constants, those of Nb₂O₅, SrTa₂O₆, LaLuO₃ and a bismuth borate.", "electronic_dielectric_constant": 3.6, "static_dielectric_constant": 9.64, "mean_born_charges_e": {"Al": 2.65, "N": -2.35, "O": -2.07}}, "run_times": ["r²SCAN+rVV10 relaxation, perturbation theory with a field and Allen–Feldman sums in our DFT code, 6 runs (99 atoms): 272 to 358 s each on 16 vCPUs (AMD EPYC)."]}